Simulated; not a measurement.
{"formula": "BiCmV2O8", "space_group": "I-4m2", "property": "orbital make-up of the electronic states", "method": {"name": "r²SCAN, with Löwdin's projections of the states", "program": "our DFT code", "known_error": "In our tests on 61 crystals, our DFT code and VASP agreed within 0.05 eV on a centre and 1 point on a share nine times in ten, but another choice of orbitals often changes a share by 10 to 60% of itself, and typically moves a centre by 0.1 eV, or by 0.3 for an early metal's d and 0.7 for a metal's p."}, "notes": ["Our DFT code projects the states on free atoms' orbitals, made orthogonal by Löwdin's method, and our own script averages over energy, so counts and shares are approximate.", "A shell's centre is the mean energy of the middle 80% of its filled states, over all its element's atoms, and its marks are the means around their 10% and 90% points. Its count includes its share of the bonds, so a formally empty shell has one too.", "What a shell has below the lowest energy that is counted, as in the 2s bands of N, O and F, is left out, so its count can be short.", "Energies are from the valence-band top, and states are counted down to −12 eV, or −17 for Bi 6s. A shell may have gaps between its marks, so its centre is a mean and needn't be a level. Weight in a distant band can pull a mark far out, and the centre too.", "In reality the 5f states of Cm are much changed by spin–orbit coupling and by correlation, which are left out, so their figures are only a rough guide.", "The shares of the highest filled and the lowest empty state are means over any states that are degenerate with them. Those within 0.3 eV can differ, since a flatter band nearby can outweigh that state.", "The rest of the states lies in shells that aren't named, such as most elements' outer s, or in no orbital, as between the atoms. Most metals' empty p shells aren't projected on, so their neighbours' counts and shares take in part of that weight.", "The d shell of Cm is wide enough to take in part of the neighbours' states, so its weight in the filled states can be too high.", "These states are calculated without spin–orbit coupling, which would split Bi 6p.", "The remaining notes are on the crystal's structure and ground state.", "Nearly all the compounds of Cm from which the hull is built are copies of like elements' compounds, so a missing competing phase is likelier than usual.", "With spin–orbit coupling a gap in r²SCAN is usually too narrow, so it needn't be nearer the real one than the gap without.", "r²SCAN can choose the wrong magnetic order, or give one to a crystal that really has none."], "caution": "The crystal's structure or ground state is in some doubt; see the notes after the results.", "structure": {"cell": {"a": 7.305, "c": 6.425}, "sites": [["Bi", "2a", 0, 0, 0], ["Cm", "2c", 0, 0.5, 0.25], ["V", "2b", 0, 0, 0.5], ["V", "2d", 0, 0.5, 0.75], ["O", "8i", 0.1812, 0, 0.6692], ["O", "8i", 0.3196, 0, 0.0802]], "relaxed_in": "r²SCAN", "starting_structure": "a calculated one, made by putting other elements into a structure from the Materials Project or the Crystallography Open Database, with its cell estimated from like compounds, by learned potentials and a fit to DFT's volumes"}, "values": {"filled_shells": {"Bi 6s": {"electrons_per_atom": 1.8, "centre_eV": -7.9, "lower_mark_eV": -9.5, "upper_mark_eV": -1.0}, "Bi 6p": {"electrons_per_atom": 1.1, "centre_eV": -4.42, "lower_mark_eV": -4.9, "upper_mark_eV": -2.3}, "Cm 6d": {"electrons_per_atom": 1.1, "centre_eV": -3.25, "lower_mark_eV": -4.8, "upper_mark_eV": -1.6}, "Cm 5f": {"electrons_per_atom": 7.1, "centre_eV": -0.53, "lower_mark_eV": -2.0, "upper_mark_eV": -0.2}, "V 3d": {"electrons_per_atom": 2.9, "centre_eV": -3.65, "lower_mark_eV": -4.8, "upper_mark_eV": -2.2}, "O 2p": {"electrons_per_atom": 4.8, "centre_eV": -2.68, "lower_mark_eV": -4.5, "upper_mark_eV": -1.1}}, "shares_within_0.3_eV_of_the_valence_band_top_percent": {"Cm 5f": 72, "O 2p": 23, "V 3d": 2, "Bi 6s": 1, "Cm 6d": 1, "the rest": 1}, "shares_within_0.3_eV_of_the_conduction_band_bottom_percent": {"V 3d": 68, "O 2p": 14, "Bi 6p": 10, "Cm 6d": 4, "Cm 5f": 2, "the rest": 3}, "shares_of_the_highest_filled_state_percent": {"Cm 5f": 63, "O 2p": 32, "Bi 6s": 2, "V 3d": 1, "Cm 6d": 1, "the rest": 2}, "shares_of_the_lowest_empty_state_percent": {"V 3d": 69, "Cm 6d": 17, "O 2p": 12, "the rest": 2}, "other_spins_edge_below_the_valence_band_top_eV": 0.49, "other_spins_edge_above_the_conduction_band_bottom_eV": 0.12, "top_and_bottom_have_opposite_spins": false}, "ground_state": {"method": "r²SCAN", "program": "our DFT code", "energy_above_hull_meV_per_atom": 2, "magnetic_order": "ferromagnetic", "kind_of_order_is_decided_in_this_method": false}, "notes_on_the_results": {"notes": ["The remaining notes are on the crystal's structure and ground state.", "The magnetic order is undecided, since the lowest states are too close to rank with confidence.", "The gap depends on the order: in r²SCAN and on the same k-points, another state, with opposed spins and no net moment, has a gap that is 0.17 eV wider.", "Without spin–orbit coupling, a wide gap in r²SCAN of an oxide of Bi is typically within about 10% of the measured edge of absorption."]}, "run_times": {"this_property": ["Our DFT code, r²SCAN single point with density of states (12 atoms, 5×5×5 k-mesh, 12×12×12 k-mesh for the density of states, spin-polarised): 45 s on 16 vCPUs (AMD EPYC)."]}}